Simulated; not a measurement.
{"formula": "Pd3Au2Al4", "space_group": "C2/m", "property": "electric field gradients and quadrupole couplings", "method": {"name": "r²SCAN", "program": "our DFT code", "known_error": "These runs use's own PAW data, which differ from the ground state's."}, "notes": ["The gradients are for atoms at rest. Vzz is the tensor's principal value of largest size. A coupling is the size of eQVzz/h, for the isotope's tabulated quadrupole moment Q (Stone, IAEA, INDC(NDS)-0833, 2021). A site's number counts its element's sites in the structure's order.", "Spin–orbit coupling is left out, which can move the gradients at and beside Au. In our tests it moved some heavy elements' by next to nothing, and Bi's in Bi₂Se₃ by over half."], "caution": "Some of these results are doubtful; see the notes after them.", "structure": {"cell": {"a": 7.521, "b": 4.355, "c": 8.251, "beta": 89.73}, "sites": [["Pd", "2a", 0, 0, 0], ["Pd", "4i", 0.3328, 0, 0.4155], ["Au", "4i", 0.3335, 0, 0.7803], ["Al", "4i", -0.0007, 0, 0.3347], ["Al", "4i", 0.3332, 0, 0.1056]], "relaxed_in": "r²SCAN", "starting_structure": "a calculated one from the Alexandria database"}, "values": {"sites": {"Pd1": {"Vzz_1e21_V_per_m2": null}, "Pd2": {"Vzz_1e21_V_per_m2": -0.63, "asymmetry": 0.25, "isotope": "105Pd", "quadrupole_coupling_size_MHz": 9.99, "highest_NQR_line_MHz": 2.96}, "Au": {"Vzz_1e21_V_per_m2": -1.96, "asymmetry": 0.2, "Vzz_axis": "towards a neighbouring Al", "isotope": "197Au", "quadrupole_coupling_size_MHz": 25.9, "highest_NQR_line_MHz": 13.0}, "Al1": {"Vzz_1e21_V_per_m2": 1.6, "asymmetry": 0.01, "isotope": "27Al", "quadrupole_coupling_size_MHz": 5.66, "highest_NQR_line_MHz": 1.7}, "Al2": {"Vzz_1e21_V_per_m2": -0.59, "asymmetry": 0.02, "isotope": "27Al", "quadrupole_coupling_size_MHz": 2.09, "highest_NQR_line_MHz": 0.626}}}, "ground_state": {"method": "r²SCAN", "program": "our DFT code", "energy_above_hull_meV_per_atom": 99, "magnetic_order": "none"}, "notes_on_the_results": {"notes": ["In 10²¹ V/m², Vzz comes out as +0.3 (asymmetry 0.45) at Pd1. That isn't given as a value, since it changes much with the k-points.", "At Au, a coarser mesh of k-points changes the gradient by 16%.", "By Löwdin's projections in our DFT code, Au's d orbitals hold 9.58 electrons, and dxy + dx²−y² − (dxz + dyz)/2 − dz² is −0.02, with z along the axis of Vzz. These counts move charge from anions to cations, so they compare only between sites with like neighbours, and to about 0.03 electron. A positive imbalance makes Vzz more positive, but uneven p orbitals, which aren't counted, often outweigh it.", "The gradient at Pd2 is what is left of large parts that cancel. In our repeats of gradients over 0.3 × 10²¹ V/m² that passed our other checks, our DFT code's and VASP's sizes differed by over a quarter at 3 of 36 sites of Pd.", "The gradient at Au is less sure than the known error says. Those of linear gold(I) were 11 to 38% too small, and those of square-planar gold(III) up to 1.9 mm/s off, most of all where the measured one is near zero.", "At Pd2, Al1 and Al2, a coarser mesh of k-points may change the gradient by up to a quarter, or by 0.04 × 10²¹ V/m² where it is small.", "The remaining notes are on the crystal's structure and ground state.", "The crystal's structure is within 0.1 Å of space group P-3m1."]}, "run_times": {"this_property": ["Our DFT code, r²SCAN single point with electric field gradients (9 atoms, 2,880 k-points): 44 s on 16 vCPUs (Intel Xeon).", "Our DFT code, r²SCAN single point with electric field gradients on a coarser k-mesh as a check (9 atoms, 1,350 k-points): 98 s on 4 vCPUs (Intel Xeon).", "Our DFT code, r²SCAN single point (9 atoms, 720 k-points): 5 s on 16 vCPUs (AMD EPYC).", "Together these used 20 vCPU-minutes."]}}